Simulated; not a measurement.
{"formula": "KNbI3Cl3", "space_group": "R3m", "property": "relaxed structure and formation energy", "method": {"name": "r²SCAN+rVV10", "program": "dft"}, "notes": ["The values with spin–orbit coupling rest on a further run, with no atom moved. All the others leave it out.", "The hull is built from a list of measured and predicted phases of these elements, in the same method. Most of those were relaxed by a learned potential and then loosely by DFT, which in a few left the potential's cell as it was.", "In our tests the cohesive energies of 22 transition metals missed by 0.4 eV per atom on average, and a compound carries its elements' errors in proportion.", "The formation energy is relative to bcc K, bcc Nb, solid I₂ and Cl₂ molecules.", "Our list of phases has no other structure of this formula, so none was compared.", "With spin–orbit coupling a gap in r²SCAN+rVV10 is usually too narrow, so it needn't be nearer the real one than the gap without."], "caution": "Some of these results are doubtful; see the notes after them.", "structure": {"cell": {"a": 7.779, "c": 17.667}, "sites": [["K", "3a", 0, 0, 0], ["Nb", "3a", 0, 0, 0.2361], ["I", "9b", 0.1659, 0.8341, 0.3271], ["Cl", "9b", 0.1887, 0.8113, 0.8264]], "relaxed_in": "r²SCAN+rVV10", "before_relaxation": {"source": "a calculated one, made by putting other elements into a structure from the Materials Project or the Crystallography Open Database and relaxing it with the learned potential PET-OMat", "space_group": "R3m", "cell": {"a": 8.072, "c": 18.946}, "sites": [["K", "3a", 0, 0, 0], ["Nb", "3a", 0, 0, 0.2161], ["I", "9b", 0.1627, 0.8373, 0.2997], ["Cl", "9b", 0.1942, 0.8058, 0.8089]]}}, "values": {"formation_energy_eV_per_atom": -1.234, "energy_above_hull_meV_per_atom": 74, "cohesive_energy_eV_per_atom": 3.23, "band_gap_eV": 0.9, "gap_is_direct": true, "least_direct_gap_eV": 0.9, "density_g_per_cm3": 3.33, "volume_Å3_per_atom": 38.58, "magnetic_order": "none", "formation_energy_with_spin_orbit_eV_per_atom": -1.23, "band_gap_with_spin_orbit_eV": 0.67, "least_direct_gap_with_spin_orbit_eV": 0.67, "dimensions_of_bonding": 3, "is_polar": true, "nearest_neighbours_Å": {"Nb–Cl": 2.37, "Nb–I": 2.75, "K–Cl": 3.43}, "neighbours": {"K": "6 Cl (3 at 3.43 and 3 at 3.98 Å) and 6 I at 3.89 Å [KCl₆I₆ cuboctahedron]", "Nb": "3 Cl at 2.37 Å and 3 I at 2.75 Å [NbCl₃I₃ octahedron]", "I": "1 Nb at 2.75 Å and 2 K at 3.89 Å", "Cl": "1 Nb at 2.37 Å and 2 K at 3.43 and 3.98 Å"}, "lowest_mixture_of_other_formulas": [{"formula": "KNbCl6", "space_group": "C2/c", "share_of_atoms": 0.5, "formation_energy_eV_per_atom": -1.798, "structure_is_by_analogy": true}, {"formula": "NbI5", "space_group": "P-1", "share_of_atoms": 0.375, "formation_energy_eV_per_atom": -0.526, "structure_is_from": "the Materials Project"}, {"formula": "KI", "space_group": "Fm-3m", "share_of_atoms": 0.125, "formation_energy_eV_per_atom": -1.693, "structure_is_from": "the Materials Project"}], "energy_above_that_mixture_meV_per_atom": 74}, "notes_on_the_results": {"notes": ["DFT reaches this structure both by itself and after a learned potential has taken the relaxation's first steps. No distortion of lower symmetry was looked for, except any that an order of spins or orbitals brings, so the crystal may be unstable against one.", "The crystal's relaxation moved far from the starting structure.", "No moments survive from a start with parallel spins.", "The band gap is direct, at Γ. The conduction bands are as low at the zone-boundary point k = (0, 0.5, 1), to within 0.01 eV. Here k is in the reciprocal axes of the conventional cell.", "At its size, the gap in r²SCAN+rVV10 is typically 20 to 40% too narrow, by our tests, and can be under half the real one."], "on_the_method": {"known_error": "On compounds with a large volume per atom in our tests, it missed measured formation enthalpies by 0.06 eV per atom and volumes by 1.7% on average. Its competing phases and elements may have used any of our builds. Put on one zero, their energies agreed within 0.13 meV per atom in nine of ten, but about one magnetic run in fifty ended in another state."}}, "run_times": {"relaxation_and_ground_state": ["r²SCAN+rVV10 single point, 5 runs (8 atoms): from 10 s (50 k-points) to 31 s (6×6×6 k-mesh) on 4 vCPUs (Intel Xeon), summing to 1.7 min.", "r²SCAN+rVV10 relaxation, 3 runs (8 atoms): from 15 s (3×3×3 k-mesh, 5 steps) to 38 s (4×4×4 k-mesh, 8 steps) on 4 vCPUs (Intel Xeon), summing to 72 s.", "r²SCAN+rVV10 relaxation (8 atoms, 5×5×5 k-mesh, 5 steps): 21 s on 16 vCPUs (Intel Xeon).", "r²SCAN+rVV10 single point with band energies (8 atoms, 80 k-points, bands at 61 k-points): 18 s on 16 vCPUs (Intel Xeon).", "r²SCAN+rVV10 single point with band energies (8 atoms, 80 k-points, bands at 9 k-points): 15 s on 4 vCPUs (Intel Xeon).", "r²SCAN+rVV10+SOC single point with band energies, 2 runs (8 atoms, 50 k-points): 12 s (with a search for the band edges over many further k-points) and 16 s (bands at 9 k-points) on 16 vCPUs (Intel Xeon).", "Together these used 30 vCPU-minutes."]}}